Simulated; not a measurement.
{"formula": "Ti2Mn3Sb2", "space_group": "R3m", "property": "relaxed structure and formation energy", "method": {"name": "r²SCAN", "program": "dft", "known_error": "On magnetic metals in our tests, it missed measured formation enthalpies by 0.08 eV per atom and volumes by 2% on average. Its competing phases and elements may have used any of our builds. Put on one zero, their energies agreed within 0.13 meV per atom in nine of ten, but about one magnetic run in fifty ended in another state."}, "notes": ["A learned potential took the relaxation's first steps, and DFT finished it. No distortion of lower symmetry was looked for, except any that an order of spins or orbitals brings, so the crystal may be unstable against one.", "The values with spin–orbit coupling rest on a further run, with no atom moved and the spins started along c. All the others leave it out.", "The hull is built from a list of measured and predicted phases of these elements, in the same method. Most of those were relaxed by a learned potential and then loosely by DFT, which in a few left the potential's cell as it was.", "In our tests the cohesive energies of 22 transition metals missed by 0.4 eV per atom on average, and a compound carries its elements' errors in proportion.", "The states at the Fermi level are averaged over about 0.1 eV.", "A label such as Ti1 counts that element's sites, in the structure's order.", "The formation energy is relative to ω-Ti (lower in r²SCAN than its usual form), antiferromagnetic δ-Mn (lower in r²SCAN than its usual form) and rhombohedral Sb.", "Our list of phases has no other structure of this formula, so none was compared.", "r²SCAN can give a metal moments that are too large, or that the real one lacks, and can choose the wrong order.", "r²SCAN's large moments on Mn made several metals' volumes over 5% too large in our tests."], "structure": {"cell": {"a": 4.455, "c": 21.492}, "sites": [["Ti", "3a", 0, 0, 0], ["Ti", "3a", 0, 0, 0.4951], ["Mn", "3a", 0, 0, 0.1266], ["Mn", "3a", 0, 0, 0.6197], ["Mn", "3a", 0, 0, 0.8741], ["Sb", "3a", 0, 0, 0.2552], ["Sb", "3a", 0, 0, 0.7448]], "relaxed_in": "r²SCAN", "before_relaxation": {"source": "a calculated one from the Open Quantum Materials Database", "space_group": "R3m", "cell": {"a": 4.281, "c": 20.66}, "sites": [["Ti", "3a", 0, 0, 0], ["Ti", "3a", 0, 0, 0.492], ["Mn", "3a", 0, 0, 0.1268], ["Mn", "3a", 0, 0, 0.6166], ["Mn", "3a", 0, 0, 0.8707], ["Sb", "3a", 0, 0, 0.2551], ["Sb", "3a", 0, 0, 0.7414]]}}, "values": {"formation_energy_eV_per_atom": -0.256, "energy_above_hull_meV_per_atom": 90, "cohesive_energy_eV_per_atom": 3.71, "band_gap_eV": 0.0, "states_at_fermi_level_per_eV_per_atom": 0.56, "unenhanced_sommerfeld_coefficient_mJ_per_K2_per_mol_of_atoms": 1.32, "density_g_per_cm3": 6.8, "volume_Å3_per_atom": 17.59, "magnetic_order": "ferrimagnetic", "kind_of_order_is_decided_in_this_method": true, "net_moment_μB_per_formula_unit": 6.74, "formation_energy_with_spin_orbit_eV_per_atom": -0.253, "band_gap_with_spin_orbit_eV": 0.0, "states_at_fermi_level_with_spin_orbit_per_eV_per_atom": 0.56, "dimensions_of_bonding": 3, "is_polar": true, "nearest_neighbours_Å": {"Mn–Sb": 2.66, "Ti–Mn": 2.68}, "neighbours": {"Ti1": "5 Mn (1 at 2.71, 1 at 2.72 and 3 at 2.76 Å) and 6 Sb at 3.07 Å", "Ti2": "7 Mn (4 at 2.68 and 3 at 2.75 Å) and 6 Sb (3 at 3.14 and 3 at 3.26 Å)", "Mn1": "4 Ti (3 at 2.68 and 1 at 2.72 Å), 4 Sb (1 at 2.76 and 3 at 2.77 Å) and 3 Mn at 3.10 Å", "Mn2": "4 Sb (3 at 2.66 and 1 at 2.69 Å), 4 Ti (1 at 2.68 and 3 at 2.76 Å) and 3 Mn at 3.08 Å", "Mn3": "4 Ti (1 at 2.71 and 3 at 2.75 Å), 4 Sb (3 at 2.77 and 1 at 2.78 Å) and 6 Mn (3 at 3.08 and 3 at 3.10 Å)", "Sb1": "7 Mn (3 at 2.66, 1 at 2.76 and 3 at 2.77 Å) and 6 Ti (3 at 3.07 and 3 at 3.26 Å)", "Sb2": "5 Mn (1 at 2.69, 3 at 2.77 and 1 at 2.78 Å) and 6 Ti (3 at 3.07 and 3 at 3.14 Å)"}, "lowest_mixture_of_other_formulas": [{"formula": "TiMnSb", "space_group": "P4/nmm", "share_of_atoms": 0.857, "formation_energy_eV_per_atom": -0.403, "structure_is_from": "Alexandria"}, {"formula": "Mn", "share_of_atoms": 0.143}], "energy_above_that_mixture_meV_per_atom": 90}, "run_times": {"relaxation_and_ground_state": ["The learned potential PET-OMat, first guess at the structure, which DFT may not use (7 atoms): 10 s on 4 vCPUs (Intel Xeon).", "r²SCAN single point (7 atoms, 108 k-points, spin-polarised): 27 s on 4 vCPUs (Intel Xeon).", "r²SCAN single point, 3 runs (14 atoms, 196 k-points, spin-polarised, light settings): 17 to 21 s each on 16 vCPUs (AMD EPYC), summing to 58 s.", "r²SCAN relaxation, 2 runs (7 atoms, spin-polarised): 15 s (338 k-points, 8 steps) and 18 s (392 k-points, 6 steps) on 16 vCPUs (AMD EPYC).", "r²SCAN single point, 17 runs (7 atoms, spin-polarised): from 19 s (392 k-points, light settings) to 53 s (864 k-points) on 4 vCPUs (Intel Xeon), summing to 7.8 min.", "r²SCAN single point, 20 runs (14 atoms, 196 k-points, spin-polarised, light settings): 8 to 25 s each on 16 vCPUs, summing to 5.1 min.", "r²SCAN single point with band energies (7 atoms, 864 k-points, bands at 180 k-points, spin-polarised): 16 s on 16 vCPUs (AMD EPYC).", "r²SCAN single point with density of states (7 atoms, 196 k-points, 1,568-point k-mesh for the density of states, spin-polarised): 12 s on 16 vCPUs (AMD EPYC).", "r²SCAN+SOC single point with density of states (7 atoms, 196 k-points, 1,568-point k-mesh for the density of states): 29 s on 16 vCPUs (AMD EPYC).", "Together these used 2.6 vCPU-hours."]}}